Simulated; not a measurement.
{"formula": "Sr3Sn2Si2", "space_group": "Immm", "property": "optical response and colour of a metal", "method": {"name": "r²SCAN", "program": "dft", "known_error": "In our tests on 21 metals, its reflectance near 633 nm missed the measured one by 4 percentage points in the median, but by 19 to 28 in copper, TiN and AuAl₂, and in an earlier test by 38 in VN."}, "notes": ["The spectrum is that of independent particles, without local fields or spin–orbit coupling. The free electrons' damping isn't calculated, but taken as 0.1 eV. The transitions between bands are smeared by 0.1 eV, and their lifetimes, which would smooth peaks and dips, are left out.", "A reflectance is a flat surface's at normal incidence, and the colour is that of its mirror reflection in daylight. They and ε are means over polarisations. The film is free-standing and has that mean ε, and the sunlight is AM1.5G. The sphere is far smaller than the wavelength, and a value for a range is a mean over photon energy.", "The lowest plasmon is taken as the first energy at which ε₁ rises through zero with an ε₂ under 2, or under 5 if that zero is sharp. The strongest peak of energy loss can lie far higher. Over 8 eV ε₁ often grazes zero, so the plasmon can be many eV wide, and another zero could have counted. Its energy hasn't been tested against measurement."], "structure": {"cell": {"a": 4.373, "b": 4.913, "c": 19.358}, "sites": [["Sr", "2a", 0, 0, 0], ["Sr", "4j", 0.5, 0, 0.1791], ["Sn", "4j", 0.5, 0, 0.3583], ["Si", "4i", 0, 0, 0.4383]], "relaxed_in": "r²SCAN", "starting_structure": "a calculated one from the Alexandria database"}, "values": {"unscreened_plasma_energy_of_free_electrons_eV": 3.27, "least_unscreened_plasma_energy_over_polarisations_eV": 2.35, "polarisation_of_plasmon_and_onset": "along a", "lowest_plasmon_eV": 12.1, "interband_onset_eV": null, "reflectance_percent": {"450 nm": 44, "550 nm": 33, "633 nm": 29, "650 nm": 28}, "permittivity_at_633_nm": {"ε1": 7.2, "ε2": 6.1}, "interband_ε2": {"0.5 eV": 27, "0.75 eV": 25, "1 eV": 15, "1.25 eV": 9.4, "1.5 eV": 5.1, "2 eV": 6.2, "3 eV": 17, "5 eV": 5.8}, "colour_CIELAB": {"L*": 64, "a*": 1, "b*": -12, "C*": 12}, "sunlight_absorbed_by_an_opaque_piece_percent": 57, "daylight_through_a_10_nm_film_percent": 44, "width_of_hyperbolic_range_eV": 0.0, "absorption_of_a_small_sphere_in_water_um2_per_um3": {"400 to 700 nm": 10, "700 to 1350 nm": 13}, "mean_interband_ε2_from_800_to_2500_nm": 16}, "ground_state": {"method": "r²SCAN", "program": "dft", "energy_above_hull_meV_per_atom": 89, "magnetic_order": "none"}, "notes_on_the_results": {"notes": ["The free electrons' plasma energy is 3.27 eV (4.6 along a, 2.4 along b and 2.4 along c). The plasmon is given for light polarised along a, where the crystal conducts best. That polarisation's ε₁ first rises through zero at 1.54 eV, but with an ε₂ of 5.1 that is too damped to count as a plasmon. The lowest zero that is sharp, or has little loss, is the plasmon at 12.10 eV.", "Up to 8 eV, the mean ε₂ of the transitions between bands has a local peak of 16 at 2.9 eV. For light polarised along a, the ε₂ of the transitions between bands is already over 1 at 0.3 eV, the lowest energy that is looked at, so no onset is given. A clear window, in which it stays under 1 just above the plasmon, is looked for only where the plasmon lies under 5 eV.", "At 633 nm, depending on the polarisation, it reflects 30% along a, 24% along b and 32% along c, a contrast of 9 points by the unrounded values.", "Between 0.5 and 5 eV, a small sphere of it in water absorbs with its most prominent peak at 1.44 eV, where its cross-section for each volume is 21 μm² per μm³ and ε is −2.5 + 5.8i for the polarisation that absorbs most. By 5 eV that cross-section has risen further, to 82. The sphere's plasmon needs ε₁ near −3.5 and a small ε₂.", "From 2.93 eV to 4.45 eV, ε₁ is negative for one polarisation and positive for another, and that is the widest of several such stretches. But to count as hyperbolic it has to be larger in size than ε₂ in both, and no such range is 0.05 eV wide. Within that stretch it comes nearest at 3.77 eV, where ε is −6.1 + 11i along a, 5.6 + 10i along b and −2.1 + 13i along c."]}, "run_times": {"this_property": ["r²SCAN single point with independent-particle optics (7 atoms, 320 k-points, 160-point k-mesh for the optics, 107 bands, k·p interpolation between the k-points): 2.0 min on 4 vCPUs (Intel Xeon)."]}}